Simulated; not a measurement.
{"formula": "PtGe13Si17P", "space_group": "Pm", "property": "relaxed structure and formation energy", "method": {"name": "r²SCAN", "program": "dft", "known_error": "On alloys and other crystals with few anions or none in our tests, it missed measured formation enthalpies by 0.05 eV per atom and volumes by 1.5% on average. Its competing phases and elements may have used any of our builds. Put on one zero, their energies agreed within 0.13 meV per atom in nine of ten, but about one magnetic run in fifty ended in another state."}, "notes": ["The values with spin–orbit coupling rest on a further run, with no atom moved. All the others leave it out.", "The hull is built from a list of measured and predicted phases of these elements, in the same method. Most of those were relaxed by a learned potential and then loosely by DFT, which in a few left the potential's cell as it was.", "In our tests the cohesive energies of 22 transition metals missed by 0.4 eV per atom on average, and a compound carries its elements' errors in proportion.", "The states at the Fermi level are averaged over about 0.1 eV.", "A label such as Ge1 counts that element's sites, in the structure's order.", "Our list of phases has no other structure of this formula, so none was compared."], "structure": {"cell": {"a": 5.52, "b": 3.885, "c": 31.268, "beta": 91.26}, "sites": [["Pt", "1a", -0.0013, 0, -0.0005], ["Ge", "1a", 0.0447, 0, 0.7551], ["Ge", "1a", -0.008, 0, 0.2545], ["Ge", "1a", 0.0248, 0, 0.5063], ["Ge", "1a", 0.2324, 0, 0.1894], ["Ge", "1a", 0.2643, 0, 0.4413], ["Ge", "1a", 0.3014, 0, 0.8198], ["Ge", "1a", 0.2954, 0, 0.6915], ["Ge", "1b", 0.4614, 0.5, 0.0659], ["Ge", "1b", 0.4899, 0.5, 0.3188], ["Ge", "1b", 0.5645, 0.5, 0.8186], ["Ge", "1b", 0.5543, 0.5, 0.9435], ["Ge", "1b", 0.7301, 0.5, 0.2539], ["Ge", "1b", 0.7616, 0.5, 0.5062], ["Si", "1a", -0.0018, 0, 0.3795], ["Si", "1a", 0.0311, 0, 0.6295], ["Si", "1a", 0.0595, 0, 0.8828], ["Si", "1a", 0.2032, 0, 0.0653], ["Si", "1a", 0.2385, 0, 0.3184], ["Si", "1a", 0.2794, 0, 0.5693], ["Si", "1a", 0.9667, 0, 0.1273], ["Si", "1b", 0.5233, 0.5, 0.5696], ["Si", "1b", 0.4837, 0.5, 0.1901], ["Si", "1b", 0.5161, 0.5, 0.442], ["Si", "1b", 0.5482, 0.5, 0.6921], ["Si", "1b", 0.7231, 0.5, 0.1292], ["Si", "1b", 0.794, 0.5, 0.7544], ["Si", "1b", 0.7559, 0.5, 0.3807], ["Si", "1b", 0.7866, 0.5, 0.6303], ["Si", "1b", 0.7712, 0.5, 0.0126], ["Si", "1b", 0.8157, 0.5, 0.8823], ["P", "1a", 0.2887, 0, 0.9439]], "relaxed_in": "r²SCAN", "before_relaxation": {"source": "a calculated one from the Open Quantum Materials Database", "space_group": "Pm", "cell": {"a": 5.556, "b": 3.918, "c": 31.502, "beta": 91.02}, "sites": [["Pt", "1a", 0, 0, 0], ["Ge", "1a", 0.0141, 0, 0.7539], ["Ge", "1a", 0.0184, 0, 0.2548], ["Ge", "1a", 0.0203, 0, 0.5062], ["Ge", "1a", 0.2636, 0, 0.1896], ["Ge", "1a", 0.269, 0, 0.4416], ["Ge", "1a", 0.2699, 0, 0.819], ["Ge", "1a", 0.271, 0, 0.6904], ["Ge", "1b", 0.4754, 0.5, 0.0673], ["Ge", "1b", 0.5065, 0.5, 0.3194], ["Ge", "1b", 0.5353, 0.5, 0.8182], ["Ge", "1b", 0.5402, 0.5, 0.9445], ["Ge", "1b", 0.7546, 0.5, 0.2545], ["Ge", "1b", 0.7556, 0.5, 0.5067], ["Si", "1a", 0.0078, 0, 0.3797], ["Si", "1a", 0.0101, 0, 0.6286], ["Si", "1a", 0.033, 0, 0.8826], ["Si", "1a", 0.2171, 0, 0.0648], ["Si", "1a", 0.2552, 0, 0.3193], ["Si", "1a", 0.2671, 0, 0.5695], ["Si", "1a", 0.9937, 0, 0.1278], ["Si", "1b", 0.5087, 0.5, 0.5696], ["Si", "1b", 0.5151, 0.5, 0.1901], ["Si", "1b", 0.5206, 0.5, 0.4419], ["Si", "1b", 0.5236, 0.5, 0.6909], ["Si", "1b", 0.7517, 0.5, 0.1291], ["Si", "1b", 0.7634, 0.5, 0.7534], ["Si", "1b", 0.7676, 0.5, 0.3814], ["Si", "1b", 0.7679, 0.5, 0.6298], ["Si", "1b", 0.7763, 0.5, 0.0128], ["Si", "1b", 0.7905, 0.5, 0.8818], ["P", "1a", 0.2724, 0, 0.9426]]}}, "values": {"formation_energy_eV_per_atom": -0.014, "energy_above_hull_meV_per_atom": 50, "cohesive_energy_eV_per_atom": 4.35, "band_gap_eV": 0.0, "states_at_fermi_level_per_eV_per_atom": 0.07, "unenhanced_sommerfeld_coefficient_mJ_per_K2_per_mol_of_atoms": 0.15, "density_g_per_cm3": 4.08, "volume_Å3_per_atom": 20.95, "magnetic_order": "none", "formation_energy_with_spin_orbit_eV_per_atom": -0.013, "band_gap_with_spin_orbit_eV": 0.0, "states_at_fermi_level_with_spin_orbit_per_eV_per_atom": 0.07, "dimensions_of_bonding": 3, "is_polar": true, "nearest_neighbours_Å": {"Si–P": 2.27, "Pt–Si": 2.32, "Si–Si": 2.34, "Ge–Si": 2.38}, "neighbours": {"Pt": "3 Si (1 at 2.32 and 2 at 2.35 Å) and 1 P at 2.39 Å [PtSi₃P, with angles of 96, 109, 111 and 120°]", "Ge1, Ge10 and Ge13": "2 Si at 2.38 to 2.40 Å and 2 Ge at 2.43 to 2.45 Å", "Ge2, Ge3, Ge6 and Ge12": "1 Si at 2.39 to 2.40 Å and 3 Ge at 2.42 to 2.45 Å", "Ge4, Ge5, Ge7 and Ge9": "3 Si at 2.39 to 2.41 Å and 1 Ge at 2.45 Å", "Ge8": "4 Si (3 at 2.41 and 1 at 2.42 Å) [tetrahedron, angles 98 to 115°]", "Ge11": "2 Si at 2.42 and 2.45 Å and 2 P at 2.43 Å [GeSi₂P₂ tetrahedron, angles 106 to 114°]", "Si1, Si2, Si6, Si7, Si8, Si12 and Si14": "3 Si at 2.34 to 2.37 Å and 1 Ge at 2.40 to 2.42 Å", "Si3": "1 P at 2.27 Å, 2 Si at 2.36 Å and 1 Ge at 2.40 Å", "Si4": "1 Pt at 2.32 Å, 1 Si at 2.36 Å and 2 Ge at 2.41 Å", "Si5, Si9, Si10 and Si13": "1 Si at 2.34 to 2.35 Å and 3 Ge at 2.38 to 2.40 Å", "Si11 and Si17": "2 Si at 2.35 to 2.36 Å and 2 Ge at 2.39 to 2.42 Å", "Si15": "4 Si (2 at 2.36 and 2 at 2.37 Å) [tetrahedron]", "Si16": "2 Pt at 2.35 Å and 2 Ge at 2.41 and 2.45 Å", "P": "1 Si at 2.27 Å, 1 Pt at 2.39 Å and 2 Ge at 2.43 Å [PSiPtGe₂ tetrahedron, angles 104 to 115°]"}, "shortest_distances_of_other_pairs_Å": {"Pt–Ge": 3.56, "Pt–Pt": 3.88}, "lowest_mixture_of_other_formulas": [{"formula": "Si", "share_of_atoms": 0.469}, {"formula": "Ge", "share_of_atoms": 0.406}, {"formula": "PtSi3P2", "space_group": "P1", "share_of_atoms": 0.094, "formation_energy_eV_per_atom": -0.458, "structure_is_from": "the Materials Project"}, {"formula": "PtSi", "space_group": "Pnma", "share_of_atoms": 0.031, "formation_energy_eV_per_atom": -0.69, "structure_is_from": "the Materials Project"}], "energy_above_that_mixture_meV_per_atom": 50}, "notes_on_the_results": {"notes": ["DFT reaches this structure both by itself and after a learned potential has taken the relaxation's first steps. No distortion of lower symmetry was looked for, except any that an order of spins or orbitals brings, so the crystal may be unstable against one.", "The formation energy is relative to fcc Pt, diamond Ge, diamond Si and black P (measured enthalpies usually start from red P or else from white P, which lies higher).", "No moments survive from a start with parallel spins."]}, "run_times": {"relaxation_and_ground_state": ["The learned potential PET-MAD, first guess at the structure, which DFT may not use (32 atoms): 10 s on 4 vCPUs (Intel Xeon).", "r²SCAN single point, 5 runs (32 atoms): from 16 s (20 k-points, spin-polarised) to 80 s (140 k-points) on 16 vCPUs (Intel Xeon), summing to 2.8 min.", "r²SCAN relaxation, 2 runs (32 atoms): 63 s (35 k-points, 6 steps) and 94 s (60 k-points, 5 steps) on 16 vCPUs (Intel Xeon).", "r²SCAN single point with band energies (32 atoms, 60 k-points, bands at 129 k-points): 1.7 min on 16 vCPUs (Intel Xeon).", "r²SCAN single point with density of states (32 atoms, 36 k-points, 288-point k-mesh for the density of states): 80 s on 16 vCPUs (Intel Xeon).", "r²SCAN+SOC single point with density of states (32 atoms, 36 k-points, 288-point k-mesh for the density of states): 6.3 min on 16 vCPUs (Intel Xeon).", "Together these used 4.0 vCPU-hours."]}}